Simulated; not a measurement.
{"formula": "AgScSe2", "space_group": "P-3m1", "property": "point defect", "of": {"defect": "Mg on Sc's site"}, "method": {"name": "HSE06 supercell at one k-point, with the atoms held where r²SCAN left them after a search in PBEsol, and corrected for its size", "program": "VASP 6.6.1, with our DFT code for the band gap and the permittivities, and pydefect 0.10.1 for the correction"}, "notes": ["Charges from +1 to −1 were calculated, in a supercell of 48 atoms whose images lie 10.2 Å apart. There, at one mean-value k-point, away from Γ, VASP relaxed eight defect structures with PBEsol, and then, with r²SCAN, the best at each charge that the defect held. A relaxation stops, often at its first step in the second functional, once it is predicted to gain under 4 meV more in the first or 8 meV in the second, and that gain is counted. One that runs out of steps may have up to 50 meV left. The size correction (after Kumagai and Oba) uses a static permittivity of 16 to 27 by axis.", "Only the nearest neighbours are listed, so longer bonds may be left out.", "A shallow level's depth isn't the hybrid's own, since the model takes its mass and permittivity from the study in r²SCAN.", "The remaining notes are on the crystal's structure and ground state.", "r²SCAN puts Cu's and Ag's filled d levels too high, so such a compound's gap is typically 0.6 to 1.1 eV too narrow, and can close."], "caution": "Some of these results are doubtful; see the notes after them.", "values": {"host_band_gap_eV": 1.52, "stable_charges": [0, -1], "transition_levels": [{"charges": "0/-1", "above_valence_band_eV": 0.01, "below_conduction_band_eV": 1.51, "kind": "shallow acceptor"}]}, "structure": {"cell": {"a": 3.896, "c": 6.627}, "sites": [["Ag", "1a", 0, 0, 0], ["Sc", "1b", 0, 0, 0.5], ["Se", "2d", "1/3", "2/3", 0.2683]], "relaxed_in": "r²SCAN", "starting_structure": "a calculated one from the Materials Project"}, "ground_state": {"method": "r²SCAN", "program": "our DFT code", "energy_above_hull_meV_per_atom": 0, "magnetic_order": "none"}, "notes_on_the_results": {"notes": ["VASP then ran HSE06 on two of the defect's structures and on the perfect cell, with the atoms held. Those are the states that were stable in r²SCAN or might become so, and the hybrid hasn't tested any other charge. The valence-band top is the perfect cell's highest level, moved by r²SCAN's step from its k-point to the true top, and the gap of 1.5 eV is HSE06's by our DFT code.", "As the Fermi level rises through the gap, the defect's charge goes from 0 to −1. (0/−1) is shallow: no deeper state of its hole was found, and a hydrogen-like model with a calculated band mass of 0.41 free-electron masses binds it by roughly 0.011 eV. No positive state was found to be stable in the gap.", "Counting from the valence-band top, the study from r²SCAN's energies, in the same gap, has (0/−1) shallow, about 0.011 eV from the valence-band top by a hydrogen-like model.", "At a charge of −1, it has 6 Se at 2.76 Å and 2 Ag at 3.29 Å, where Sc had 6 Se at 2.72 Å and 2 Ag at 3.31 Å.", "In HSE06 some of the charge is in a band at a charge of 0, so that state is left out.", "These further numbers aren't settled. A state at a charge of 0 isn't counted, since some of the charge is in a band. If it is counted, then by HSE06's own states, at 0 and −1, (0/−1) lies 0.18 eV inside the valence band. The energy of so spread a hole depends on the cell. At its one k-point, the perfect crystal's highest filled level lies 0.38 eV below the valence-band top, and the hole gains up to 0.13 eV by exchange with itself."], "on_the_method": {"known_error": "Only two deep acceptors' levels were checked, which were 0.06 and 0.13 eV deeper than measured."}}, "run_times": {"this_property": ["Our DFT code, r²SCAN single point (4 atoms, 144 k-points): 5 s on 4 vCPUs (AMD EPYC).", "Our DFT code, HSE06 single point with band energies (4 atoms, 196 k-points, bands at 3 k-points): 34 s on 16 vCPUs (AMD EPYC).", "Our DFT code, r²SCAN single point with band energies (4 atoms, 243 k-points, bands at 4 k-points): 5 s on 4 vCPUs (AMD EPYC).", "Our DFT code, r²SCAN DFPT Γ-point phonons, permittivity and Born charges with their ground state (4 atoms, 196 k-points, 405-point k-mesh for the density and further k-points of its own for the field's response): 72 s on 4 vCPUs (AMD EPYC).", "pydefect, finite-size charge corrections, 8 runs: 2 to 3 s each on 4 vCPUs (AMD EPYC), summing to 19 s.", "Its runs, timed or not, include those on the perfect crystal, and the semilocal search for the defect's structures."]}}